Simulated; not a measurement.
{"formula": "NiPdPtCu", "space_group": "P4mm", "property": "orbital make-up of the electronic states", "method": {"name": "r²SCAN, with Löwdin's projections of the states", "program": "our DFT code", "known_error": "In our tests on 61 crystals, our DFT code and VASP agreed within 0.05 eV on a centre and 1 point on a share nine times in ten, but another choice of orbitals often changes a share by 10 to 60% of itself, and typically moves a centre by 0.1 eV, or by 0.3 for an early metal's d and 0.7 for a metal's p."}, "notes": ["Our DFT code projects the states on free atoms' orbitals, made orthogonal by Löwdin's method, and our own script averages over energy, so counts and shares are approximate.", "A shell's centre is the mean energy of the middle 80% of its filled states, over all its element's atoms, and its marks are the means around their 10% and 90% points. Its count includes its share of the bonds, so a formally empty shell has one too.", "Energies are from the Fermi level, and states are counted down to −12 eV. A shell may have gaps between its marks, so its centre is a mean and needn't be a level. Weight in a distant band can pull a mark far out, and the centre too.", "Densities of states are of both spins, and are converged to about 5%, except beside narrow peaks and in dips. Those at the Fermi level are averaged over about 0.1 eV, so beside a steep edge they take in its tail.", "The rest of the states lies in shells that aren't named, such as most elements' outer s, or in no orbital, as between the atoms. Most metals' empty p shells aren't projected on, so their neighbours' counts and shares take in part of that weight.", "These states are calculated without spin–orbit coupling, which would split Pt 5d.", "The remaining notes are on the crystal's structure and ground state.", "r²SCAN can give a metal moments that are too large, or that the real one lacks, and can choose the wrong order."], "values": {"filled_shells": {"Ni 3d": {"electrons_per_atom": 8.7, "centre_eV": -2.23, "lower_mark_eV": -4.5, "upper_mark_eV": -0.6}, "Pd 4d": {"electrons_per_atom": 9.4, "centre_eV": -2.97, "lower_mark_eV": -4.9, "upper_mark_eV": -0.9}, "Pt 5d": {"electrons_per_atom": 9.1, "centre_eV": -3.51, "lower_mark_eV": -5.8, "upper_mark_eV": -0.9}, "Cu 3d": {"electrons_per_atom": 9.7, "centre_eV": -2.37, "lower_mark_eV": -4.2, "upper_mark_eV": -1.1}}, "states_at_the_fermi_level_per_eV_per_atom": 0.76, "mean_states_per_eV_per_atom_in_ranges_from_the_fermi_level": {"−1.5 to 0 eV": 1.57, "−0.3 to 0 eV": 0.66, "0 to 0.3 eV": 0.79, "0 to 1.5 eV": 0.46}, "shares_at_the_fermi_level_percent": {"Ni 3d": 41, "Pt 5d": 20, "Pd 4d": 18, "Cu 3d": 7, "the rest": 13}, "states_at_the_fermi_level_per_eV_per_atom_of_its_element": {"Ni 3d": 1.25, "Pd 4d": 0.54, "Pt 5d": 0.61, "Cu 3d": 0.22}}, "structure": {"cell": {"a": 2.746, "c": 7.009}, "sites": [["Ni", "1a", 0, 0, 0], ["Pd", "1b", 0.5, 0.5, 0.2461], ["Pt", "1b", 0.5, 0.5, 0.756], ["Cu", "1a", 0, 0, 0.5001]], "relaxed_in": "r²SCAN", "starting_structure": "a calculated one from the Alexandria database"}, "ground_state": {"method": "r²SCAN", "program": "our DFT code", "energy_above_hull_meV_per_atom": 30, "magnetic_order": "ferromagnetic"}, "notes_on_the_results": {"notes": ["Within 1.5 eV of the Fermi level the density of states, per eV and atom and averaged over about 0.1 eV, is highest (2.51) at −1.40 eV. Within 1.5 eV of the Fermi level it is lowest (0.21) at the upper end of that range."]}, "run_times": {"this_property": ["Our DFT code, r²SCAN single point with density of states (4 atoms, 845 k-points, 5,760-point k-mesh for the density of states, spin-polarised): 1.7 min on 4 vCPUs (AMD EPYC)."]}}